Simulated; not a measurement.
{"formula": "Bi2ZnZrO6", "space_group": "R3", "property": "point defect", "of": {"defect": "N on O's site", "site": ["O", "9b", 0.0974, 0.7345, 0.2766]}, "method": {"name": "DD-RSH-CAM supercell at one k-point, with the atoms held where r²SCAN left them after a search in PBEsol, and corrected for its size", "program": "VASP 6.6.1, with our DFT code for the band gap and the permittivities, and pydefect 0.10.1 for the correction", "known_error": "Four deep acceptors' levels were 0.4 to 1.2 eV deeper than measured."}, "notes": ["Only the nearest neighbours are listed, so longer bonds may be left out.", "The remaining notes are on the crystal's structure and ground state.", "With spin–orbit coupling a gap in r²SCAN is usually too narrow, so it needn't be nearer the real one than the gap without."], "values": {"host_band_gap_eV": 4.85, "stable_charges": [1, 0, -1], "transition_levels": [{"charges": "+1/0", "above_valence_band_eV": 1.29, "below_conduction_band_eV": 3.55}, {"charges": "0/-1", "above_valence_band_eV": 1.9, "below_conduction_band_eV": 2.94}]}, "structure": {"cell": {"a": 5.761, "c": 14.417}, "sites": [["Bi", "3a", 0, 0, 0], ["Bi", "3a", 0, 0, 0.4999], ["Zn", "3a", 0, 0, 0.2215], ["Zr", "3a", 0, 0, 0.7154], ["O", "9b", 0.0991, 0.3549, 0.7763], ["O", "9b", 0.0974, 0.7345, 0.2766]], "relaxed_in": "r²SCAN", "starting_structure": "a calculated one from the Alexandria database"}, "ground_state": {"method": "r²SCAN", "program": "our DFT code", "energy_above_hull_meV_per_atom": 74, "magnetic_order": "none"}, "notes_on_the_results": {"notes": ["Charges from +1 to −1 were calculated, in a supercell of 60 atoms whose images lie 10.0 Å apart. There, at one mean-value k-point, away from Γ, VASP relaxed ten defect structures with PBEsol, and then, with r²SCAN, the best at each charge that the defect held. A relaxation stops, often at its first step in the second functional, once it is predicted to gain under 4 meV more in the first or 8 meV in the second, and that gain is counted. One that runs out of steps may have up to 50 meV left. The size correction (after Kumagai and Oba) uses a static permittivity of 26 to 39 by axis. Of two sites it is on the one that is lowest at a charge of −1, by 0.03 eV in PBEsol. Its other charges were started only there, and on another site its levels may differ.", "VASP then ran DD-RSH-CAM on four of the defect's structures and on the perfect cell, with the atoms held. Those are the states that were stable in r²SCAN or might become so, and the hybrid hasn't tested any other charge. The valence-band top is the perfect cell's highest level, moved by r²SCAN's step from its k-point to the true top, and the gap of 4.8 eV is DD-RSH-CAM's by our DFT code. These values leave out spin–orbit coupling, which narrows the ground state's gap by 0.44 eV. DD-RSH-CAM's share of exact exchange falls from 100% at short range to 18% at long range, which is the inverse of the crystal's electronic permittivity, and is half way between at 0.3 Å. Where a band edge is made of d levels whose shell isn't full, DD-RSH-CAM's gap can be far too wide: by 1 to 3 eV in the monoxides from MnO to NiO (Liu et al., 2020, J. Phys.: Condens. Matter 32, 015502). In our tests it is 0.7 eV too wide in TiO₂, whose shell is empty, and in LiCoO₂, whose cobalt has no moment, it is 6.5 eV where HSE06 gives 4.2.", "As the Fermi level rises through the gap, the defect's charge goes from +1 to 0, then −1. (+1/0) lies 1.29 eV above the valence-band top and 3.55 eV below the conduction-band bottom. (0/−1) lies 1.90 eV above the valence-band top and 2.94 eV below the conduction-band bottom.", "Counting from the valence-band top, the study from r²SCAN's energies, in HSE06's gap of 4.3 eV, has (+1/0) at 1.13 eV; (0/−1) at 1.43 eV. That puts (+1/0) 3.13 eV and (0/−1) 2.83 eV below HSE06's conduction-band bottom.", "At a charge of −1, it has 1 Zn at 2.00 Å, 2 Bi at 2.22 to 2.26 Å and 1 Zr at 2.24 Å, where O had 1 Zn at 2.04 Å, 1 Zr at 2.20 Å and 2 Bi at 2.25 to 2.54 Å. At a charge of 0, with one unpaired electron and 60% of the atoms' spin on one N, it has 1 Zn at 2.01 Å, 2 Bi at 2.27 to 2.42 Å and 1 Zr at 2.33 Å, where O had 1 Zn at 2.04 Å, 1 Zr at 2.20 Å and 2 Bi at 2.25 to 2.54 Å. At a charge of +1, it has 1 Zn at 2.03 Å, 2 Bi at 2.20 to 2.32 Å and 1 Zr at 2.39 Å, where O had 1 Zn at 2.04 Å, 1 Zr at 2.20 Å and 2 Bi at 2.25 to 2.54 Å, and lies 0.3 Å off the site.", "The remaining notes are on the crystal's structure and ground state.", "Without spin–orbit coupling, a wide gap in r²SCAN of an oxide of Bi is typically within about 10% of the measured edge of absorption."]}, "run_times": {"this_property": ["Our DFT code, r²SCAN DFPT permittivity and Born charges with their ground state (10 atoms, 4×4×4 k-mesh, further k-points of its own for the field's response): 7 s on 16 vCPUs (AMD EPYC).", "Our DFT code, RPA@r²SCAN dielectric matrix at one q-point with its ground state (10 atoms, 4 k-points, 1,240 empty bands, 150 eV screening cutoff): 9 s on 16 vCPUs (AMD EPYC).", "Our DFT code, DD-RSH-CAM single point (10 atoms, 50 k-points): 24 s on 16 vCPUs (AMD EPYC).", "Our DFT code, DD-RSH-CAM's screened stand-in single point with band energies (10 atoms, 50 k-points, bands at 2 k-points): 58 s on 16 vCPUs (Intel Xeon).", "Our DFT code, r²SCAN single point (10 atoms, 4×4×4 k-mesh): 6 s on 4 vCPUs (AMD EPYC).", "Our DFT code, HSE06 single point with band energies (10 atoms, 50 k-points, bands at 2 k-points): 28 s on 16 vCPUs (Intel Xeon).", "Our DFT code, r²SCAN single point with band energies (10 atoms, 5×5×5 k-mesh, bands at 4 k-points): 9 s on 4 vCPUs (AMD EPYC).", "Our DFT code, r²SCAN DFPT Γ-point phonons, permittivity and Born charges with their ground state (10 atoms, 4×4×4 k-mesh, further k-points of its own for the field's response): 21 s on 16 vCPUs (AMD EPYC).", "pydefect, finite-size charge corrections, 18 runs: 2 to 4 s each on 4 vCPUs, summing to 49 s.", "Its runs, timed or not, include those on the perfect crystal, and the semilocal search for the defect's structures."]}}